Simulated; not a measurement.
{"material": "InAs₀.₆₈₇₅P₀.₃₁₂₅/Hg₀.₂₅Zn₀.₇₅Te on GaSb(110)", "family": "junctions between semiconductors of different families", "design": {"substrate": "GaSb", "face": "110", "first": "InAs0.6875P0.3125", "second": "Hg0.25Zn0.75Te"}, "junction": "InAs₀.₆₈₇₅P₀.₃₁₂₅/Hg₀.₂₅Zn₀.₇₅Te on GaSb(110)", "substrate": "GaSb", "face": "110", "method": "VASP. Each layer is strained to the substrate's lattice and relaxed in r²SCAN+rVV10. Its band edges are HSE06's, plus the shift that spin–orbit coupling gives the valence edge in r²SCAN. A superlattice of the two, relaxed in r²SCAN, lines them up. An alloy's conduction edge is the centre of its lowest unfolded valley. Its valence edge comes from the centre of its cell's three top levels, split again by the standard three-band formula, with its parents' calculated splitting under this strain and the cell's own strength of spin–orbit coupling.", "check_against_measurements": {"summary": "Against 14 measured junctions between families, the barrier for holes missed by 0.38 eV on average and by up to 0.75. Ten have germanium or its tin alloy as one side, six of them from one laboratory, and all ten steps came out too large in size. Only two join a III–V to a II–VI, and both came out about 0.2 eV too small. The other two, with silicon and copper chloride, came out 0.6 eV too small, and silicon-rich layers were left out of these rules after that was seen. Ten were measured on (001), where the offset depends on the interface's make-up, and all were calculated on (110). Barriers for electrons missed by 0.34 on average, their changes were no better than predicting none, and the gaps weren't scored.", "properties": {"barrier for holes": {"bar": "missed, with values 0.38 eV off on average against a bar of 0.34, though its error in a change is 0.17 where predicting no change has 0.49", "least_change_taken_as_resolved": "0.65 eV"}}, "failed": {"barrier for electrons": "an error in a change of 0.34 eV, against a bar of 0.17 and 0.33 for predicting no change"}}, "limits": "The atoms are at rest and the interfaces abrupt. Each layer is taken as coherent and uniform, whether or not it could be grown so. This method's gaps are mostly too small, by up to about 0.3 eV in cubic III–V compounds, 0.5 in cubic II–VI ones and 0.9 in ZnO, so it can close a narrow gap that is really open. Real interfaces between families mix and dope each other, which is left out. Against the centre of the top levels in cells of 256 atoms, in r²SCAN without spin–orbit coupling, an alloy's valence edge was mostly within 0.04 eV, but up to 0.12 too low in alloys of very unlike anions, whose highest, partly localised level lay up to 0.18 above it. The small cell also mixes the valleys, so the conduction edge can lie 0.3 eV above the cell's lowest level, and is then uncertain by about 0.1.", "definition": "A barrier is the step in energy that a carrier meets in passing from the first layer into the second, as the mean of the superlattice's two interfaces. For electrons it is the second layer's conduction edge less the first's, and for holes the first layer's valence edge less the second's.", "barriers_eV": {"HSE06": {"electrons": 1.061, "holes": -0.002}, "HSE06 with spin–orbit coupling": {"electrons": 1.061, "holes": -0.194}}, "alignment_as_calculated": "of type II, with electrons in the first layer and holes in the second, whose edges lie 0.23 eV apart (within the method's error of touching), though its smaller barrier is near enough to zero for the method's error to change the type", "first_layer": {"material": "InAs0.6875P0.3125", "cell": "one special quasirandom structure of 32 atoms", "unstrained_a_by_Vegards_law_A": 6.023, "mean_strain_in_plane_percent": 1.43, "strain_along_growth_axis_percent": -0.97, "mean_tensile_stress_in_plane_GPa": 1.7, "mean_bond_lengths_A": {"In–As": 2.644, "In–P": 2.583}, "band_gap_eV": {"HSE06": 0.473, "HSE06 with spin–orbit coupling": 0.421}, "HSE06_valleys_above_conduction_edge_eV": {"Γ": [0.0], "L": [1.03, 1.03, 1.23, 1.23], "X": [1.62, 1.62, 1.62], "Δ": [1.68, 1.68, 1.69]}, "splitting_of_top_two_valence_bands_from_its_parents_under_this_strain_eV": 0.116, "small_cells_own_highest_level_above_the_valence_edge_eV": 0.007, "structure_before_relaxing": {"cell_A": [[8.639, 0.0, 0.0], [0.0, 12.218, 0.0], [0.0, 0.0, 8.446]], "symbols": ["In", "As", "In", "As", "In", "P", "In", "As", "In", "As", "In", "As", "In", "As", "In", "P", "In", "As", "In", "As", "In", "As", "In", "As", "In", "As", "In", "P", "In", "P", "In", "P"], "positions_A": [[0.0, 0.0, 1.056], [0.0, 1.527, 3.167], [2.16, 3.054, 3.167], [2.16, 4.582, 1.056], [0.0, 0.0, 5.279], [0.0, 1.527, 7.39], [2.16, 3.054, 7.39], [2.16, 4.582, 5.279], [0.0, 6.109, 1.056], [0.0, 7.636, 3.167], [2.16, 9.164, 3.167], [2.16, 10.691, 1.056], [0.0, 6.109, 5.279], [0.0, 7.636, 7.39], [2.16, 9.164, 7.39], [2.16, 10.691, 5.279], [4.32, 0.0, 1.056], [4.32, 1.527, 3.167], [6.48, 3.054, 3.167], [6.48, 4.582, 1.056], [4.32, 0.0, 5.279], [4.32, 1.527, 7.39], [6.48, 3.054, 7.39], [6.48, 4.582, 5.279], [4.32, 6.109, 1.056], [4.32, 7.636, 3.167], [6.48, 9.164, 3.167], [6.48, 10.691, 1.056], [4.32, 6.109, 5.279], [4.32, 7.636, 7.39], [6.48, 9.164, 7.39], [6.48, 10.691, 5.279]]}, "structure_after_relaxing": {"cell_A": [[8.639, 0.0, 0.0], [0.0, 12.218, 0.0], [0.0, 0.0, 8.435]], "symbols": ["In", "As", "In", "As", "In", "P", "In", "As", "In", "As", "In", "As", "In", "As", "In", "P", "In", "As", "In", "As", "In", "As", "In", "As", "In", "As", "In", "P", "In", "P", "In", "P"], "positions_A": [[-0.045, -0.023, 1.008], [-0.007, 1.5, 3.172], [2.165, 3.031, 3.162], [2.163, 4.593, 1.036], [-0.002, -0.061, 5.318], [-0.008, 1.495, 7.371], [2.112, 2.981, 7.38], [2.163, 4.593, 5.288], [0.001, 6.119, 1.052], [-0.009, 7.686, 3.169], [2.156, 9.201, 3.207], [2.158, 10.705, 1.041], [-0.006, 6.11, 5.275], [-0.007, 7.69, 7.375], [2.204, 9.154, 7.342], [2.158, 10.703, 5.29], [4.365, -0.049, 1.052], [4.326, 1.502, 3.174], [6.474, 3.041, 3.169], [6.477, 4.593, 1.037], [4.321, -0.087, 5.277], [4.325, 1.508, 7.372], [6.525, 2.99, 7.373], [6.477, 4.594, 5.289], [4.32, 6.149, 1.003], [4.329, 7.682, 3.168], [6.484, 9.237, 3.165], [6.481, 10.698, 1.038], [4.327, 6.139, 5.32], [4.329, 7.686, 7.373], [6.438, 9.19, 7.377], [6.48, 10.702, 5.287]]}}, "second_layer": {"material": "Hg0.25Zn0.75Te", "cell": "one special quasirandom structure of 32 atoms", "unstrained_a_by_Vegards_law_A": 6.2, "mean_strain_in_plane_percent": -1.47, "strain_along_growth_axis_percent": 1.07, "mean_tensile_stress_in_plane_GPa": -1.3, "mean_bond_lengths_A": {"Hg–Te": 2.79, "Zn–Te": 2.631}, "band_gap_eV": {"HSE06": 1.532, "HSE06 with spin–orbit coupling": 1.288}, "HSE06_valleys_above_conduction_edge_eV": {"Γ": [0.0], "L": [0.73, 0.74, 0.49, 0.51], "X": [1.18, 1.16, 0.97], "Δ": [1.18, 1.16, 1.0]}, "splitting_of_top_two_valence_bands_from_its_parents_under_this_strain_eV": 0.099, "small_cells_own_highest_level_above_the_valence_edge_eV": 0.01, "structure_before_relaxing": {"cell_A": [[8.639, 0.0, 0.0], [0.0, 12.218, 0.0], [0.0, 0.0, 8.846]], "symbols": ["Hg", "Te", "Hg", "Te", "Zn", "Te", "Zn", "Te", "Zn", "Te", "Hg", "Te", "Zn", "Te", "Zn", "Te", "Zn", "Te", "Hg", "Te", "Zn", "Te", "Zn", "Te", "Zn", "Te", "Zn", "Te", "Zn", "Te", "Zn", "Te"], "positions_A": [[0.0, 0.0, 1.106], [0.0, 1.527, 3.317], [2.16, 3.054, 3.317], [2.16, 4.582, 1.106], [0.0, 0.0, 5.529], [0.0, 1.527, 7.74], [2.16, 3.054, 7.74], [2.16, 4.582, 5.529], [0.0, 6.109, 1.106], [0.0, 7.636, 3.317], [2.16, 9.164, 3.317], [2.16, 10.691, 1.106], [0.0, 6.109, 5.529], [0.0, 7.636, 7.74], [2.16, 9.164, 7.74], [2.16, 10.691, 5.529], [4.32, 0.0, 1.106], [4.32, 1.527, 3.317], [6.48, 3.054, 3.317], [6.48, 4.582, 1.106], [4.32, 0.0, 5.529], [4.32, 1.527, 7.74], [6.48, 3.054, 7.74], [6.48, 4.582, 5.529], [4.32, 6.109, 1.106], [4.32, 7.636, 3.317], [6.48, 9.164, 3.317], [6.48, 10.691, 1.106], [4.32, 6.109, 5.529], [4.32, 7.636, 7.74], [6.48, 9.164, 7.74], [6.48, 10.691, 5.529]]}, "structure_after_relaxing": {"cell_A": [[8.639, 0.0, 0.0], [0.0, 12.218, 0.0], [0.0, 0.0, 8.862]], "symbols": ["Hg", "Te", "Hg", "Te", "Zn", "Te", "Zn", "Te", "Zn", "Te", "Hg", "Te", "Zn", "Te", "Zn", "Te", "Zn", "Te", "Hg", "Te", "Zn", "Te", "Zn", "Te", "Zn", "Te", "Zn", "Te", "Zn", "Te", "Zn", "Te"], "positions_A": [[-0.034, 0.004, 1.032], [0.001, 1.416, 3.43], [2.193, 3.13, 3.334], [2.161, 4.665, 0.999], [-0.029, -0.032, 5.596], [-0.003, 1.634, 7.634], [2.19, 3.092, 7.739], [2.17, 4.694, 5.647], [-0.016, 6.15, 1.056], [-0.096, 7.524, 3.323], [2.171, 9.159, 3.358], [2.257, 10.65, 0.995], [-0.018, 6.156, 5.589], [-0.003, 7.672, 7.755], [2.168, 9.143, 7.738], [2.159, 10.739, 5.666], [4.348, -0.012, 1.046], [4.315, 1.313, 3.317], [6.443, 3.12, 3.336], [6.479, 4.633, 0.99], [4.346, -0.02, 5.592], [4.335, 1.533, 7.751], [6.459, 3.079, 7.742], [6.467, 4.662, 5.66], [4.336, 6.148, 1.052], [4.42, 7.501, 3.327], [6.471, 9.139, 3.35], [6.379, 10.552, 1.109], [4.334, 6.159, 5.586], [4.321, 7.652, 7.742], [6.471, 9.158, 7.743], [6.478, 10.639, 5.555]]}}, "superlattice_before_relaxing": {"cell_A": [[8.639, 0.0, 0.0], [0.0, 12.218, 0.0], [0.0, 0.0, 34.593]], "symbols": ["In", "As", "In", "As", "In", "P", "In", "As", "In", "As", "In", "As", "In", "As", "In", "P", "In", "As", "In", "As", "In", "As", "In", "As", "In", "As", "In", "P", "In", "P", "In", "P", "In", "As", "In", "As", "In", "P", "In", "As", "In", "As", "In", "As", "In", "As", "In", "P", "In", "As", "In", "As", "In", "As", "In", "As", "In", "As", "In", "P", "In", "P", "In", "P", "Hg", "Te", "Hg", "Te", "Zn", "Te", "Zn", "Te", "Zn", "Te", "Hg", "Te", "Zn", "Te", "Zn", "Te", "Zn", "Te", "Hg", "Te", "Zn", "Te", "Zn", "Te", "Zn", "Te", "Zn", "Te", "Zn", "Te", "Zn", "Te", "Hg", "Te", "Hg", "Te", "Zn", "Te", "Zn", "Te", "Zn", "Te", "Hg", "Te", "Zn", "Te", "Zn", "Te", "Zn", "Te", "Hg", "Te", "Zn", "Te", "Zn", "Te", "Zn", "Te", "Zn", "Te", "Zn", "Te", "Zn", "Te"], "positions_A": [[8.594, 12.195, 1.008], [8.633, 1.5, 3.172], [2.165, 3.031, 3.162], [2.163, 4.593, 1.036], [8.637, 12.157, 5.318], [8.631, 1.495, 7.371], [2.112, 2.981, 7.38], [2.163, 4.593, 5.288], [0.001, 6.119, 1.052], [8.631, 7.686, 3.169], [2.156, 9.201, 3.207], [2.158, 10.705, 1.041], [8.634, 6.11, 5.275], [8.632, 7.69, 7.375], [2.204, 9.154, 7.342], [2.158, 10.703, 5.29], [4.365, 12.169, 1.052], [4.326, 1.502, 3.174], [6.474, 3.041, 3.169], [6.477, 4.593, 1.037], [4.321, 12.131, 5.277], [4.325, 1.508, 7.372], [6.525, 2.99, 7.373], [6.477, 4.594, 5.289], [4.32, 6.149, 1.003], [4.329, 7.682, 3.168], [6.484, 9.237, 3.165], [6.481, 10.698, 1.038], [4.327, 6.139, 5.32], [4.329, 7.686, 7.373], [6.438, 9.19, 7.377], [6.48, 10.702, 5.287], [8.594, 12.195, 9.443], [8.633, 1.5, 11.607], [2.165, 3.031, 11.597], [2.163, 4.593, 9.471], [8.637, 12.157, 13.753], [8.631, 1.495, 15.806], [2.112, 2.981, 15.815], [2.163, 4.593, 13.723], [0.001, 6.119, 9.487], [8.631, 7.686, 11.604], [2.156, 9.201, 11.642], [2.158, 10.705, 9.476], [8.634, 6.11, 13.71], [8.632, 7.69, 15.81], [2.204, 9.154, 15.777], [2.158, 10.703, 13.725], [4.365, 12.169, 9.487], [4.326, 1.502, 11.609], [6.474, 3.041, 11.604], [6.477, 4.593, 9.471], [4.321, 12.131, 13.712], [4.325, 1.508, 15.806], [6.525, 2.99, 15.808], [6.477, 4.594, 13.723], [4.32, 6.149, 9.438], [4.329, 7.682, 11.603], [6.484, 9.237, 11.6], [6.481, 10.698, 9.473], [4.327, 6.139, 13.755], [4.329, 7.686, 15.808], [6.438, 9.19, 15.812], [6.48, 10.702, 13.722], [8.605, 0.004, 17.902], [0.001, 1.416, 20.3], [2.193, 3.13, 20.204], [2.161, 4.665, 17.869], [8.611, 12.186, 22.466], [8.636, 1.634, 24.503], [2.19, 3.092, 24.609], [2.17, 4.694, 22.516], [8.623, 6.15, 17.926], [8.544, 7.524, 20.193], [2.171, 9.159, 20.227], [2.257, 10.65, 17.865], [8.622, 6.156, 22.458], [8.636, 7.672, 24.625], [2.168, 9.143, 24.607], [2.159, 10.739, 22.536], [4.348, 12.206, 17.916], [4.315, 1.313, 20.187], [6.443, 3.12, 20.206], [6.479, 4.633, 17.86], [4.346, 12.198, 22.462], [4.335, 1.533, 24.621], [6.459, 3.079, 24.612], [6.467, 4.662, 22.529], [4.336, 6.148, 17.922], [4.42, 7.501, 20.197], [6.471, 9.139, 20.219], [6.379, 10.552, 17.978], [4.334, 6.159, 22.456], [4.321, 7.652, 24.612], [6.471, 9.158, 24.613], [6.478, 10.639, 22.424], [8.605, 0.004, 26.764], [0.001, 1.416, 29.162], [2.193, 3.13, 29.066], [2.161, 4.665, 26.73], [8.611, 12.186, 31.328], [8.636, 1.634, 33.365], [2.19, 3.092, 33.471], [2.17, 4.694, 31.378], [8.623, 6.15, 26.788], [8.544, 7.524, 29.055], [2.171, 9.159, 29.089], [2.257, 10.65, 26.727], [8.622, 6.156, 31.32], [8.636, 7.672, 33.486], [2.168, 9.143, 33.469], [2.159, 10.739, 31.397], [4.348, 12.206, 26.778], [4.315, 1.313, 29.049], [6.443, 3.12, 29.068], [6.479, 4.633, 26.722], [4.346, 12.198, 31.324], [4.335, 1.533, 33.482], [6.459, 3.079, 33.474], [6.467, 4.662, 31.391], [4.336, 6.148, 26.783], [4.42, 7.501, 29.059], [6.471, 9.139, 29.081], [6.379, 10.552, 26.84], [4.334, 6.159, 31.318], [4.321, 7.652, 33.473], [6.471, 9.158, 33.474], [6.478, 10.639, 31.286]]}, "superlattice_after_relaxing": {"cell_A": [[8.639, 0.0, 0.0], [0.0, 12.218, 0.0], [0.0, 0.0, 34.593]], "symbols": ["In", "As", "In", "As", "In", "P", "In", "As", "In", "As", "In", "As", "In", "As", "In", "P", "In", "As", "In", "As", "In", "As", "In", "As", "In", "As", "In", "P", "In", "P", "In", "P", "In", "As", "In", "As", "In", "P", "In", "As", "In", "As", "In", "As", "In", "As", "In", "P", "In", "As", "In", "As", "In", "As", "In", "As", "In", "As", "In", "P", "In", "P", "In", "P", "Hg", "Te", "Hg", "Te", "Zn", "Te", "Zn", "Te", "Zn", "Te", "Hg", "Te", "Zn", "Te", "Zn", "Te", "Zn", "Te", "Hg", "Te", "Zn", "Te", "Zn", "Te", "Zn", "Te", "Zn", "Te", "Zn", "Te", "Zn", "Te", "Hg", "Te", "Hg", "Te", "Zn", "Te", "Zn", "Te", "Zn", "Te", "Hg", "Te", "Zn", "Te", "Zn", "Te", "Zn", "Te", "Hg", "Te", "Zn", "Te", "Zn", "Te", "Zn", "Te", "Zn", "Te", "Zn", "Te", "Zn", "Te"], "positions_A": [[8.599, 12.096, 1.116], [8.63, 1.481, 3.195], [2.161, 3.005, 3.113], [2.16, 4.52, 0.963], [8.634, 12.124, 5.321], [8.628, 1.473, 7.357], [2.111, 2.958, 7.347], [2.161, 4.562, 5.251], [0.002, 6.022, 1.1], [8.63, 7.667, 3.151], [2.156, 9.188, 3.174], [2.157, 10.649, 0.989], [8.631, 6.084, 5.262], [8.629, 7.658, 7.369], [2.201, 9.124, 7.32], [2.156, 10.673, 5.271], [4.356, 12.095, 1.072], [4.324, 1.476, 3.151], [6.474, 3.015, 3.127], [6.476, 4.532, 0.981], [4.319, 12.104, 5.263], [4.322, 1.479, 7.363], [6.52, 2.966, 7.342], [6.473, 4.565, 5.256], [4.314, 6.024, 1.133], [4.323, 7.666, 3.191], [6.478, 9.215, 3.121], [6.479, 10.658, 0.985], [4.323, 6.11, 5.329], [4.325, 7.657, 7.374], [6.435, 9.16, 7.351], [6.477, 10.668, 5.259], [8.591, 12.167, 9.42], [8.629, 1.464, 11.577], [2.164, 2.989, 11.555], [2.16, 4.566, 9.444], [8.641, 12.122, 13.725], [8.638, 1.558, 15.687], [2.165, 2.929, 15.71], [2.172, 4.572, 13.664], [-0.003, 6.095, 9.494], [8.629, 7.654, 11.624], [2.151, 9.178, 11.606], [2.154, 10.681, 9.447], [8.64, 6.083, 13.754], [8.642, 7.609, 15.891], [2.207, 9.039, 15.662], [2.16, 10.675, 13.695], [4.363, 12.141, 9.487], [4.326, 1.459, 11.626], [6.472, 3.006, 11.562], [6.473, 4.567, 9.443], [4.317, 12.115, 13.765], [4.328, 1.423, 15.923], [6.479, 2.924, 15.676], [6.467, 4.588, 13.661], [4.317, 6.123, 9.441], [4.327, 7.667, 11.595], [6.485, 9.216, 11.572], [6.48, 10.67, 9.446], [4.319, 6.118, 13.744], [4.322, 7.601, 15.826], [6.438, 9.039, 15.674], [6.478, 10.679, 13.7], [8.586, 0.179, 17.73], [0.005, 1.413, 20.263], [2.19, 3.143, 20.249], [2.17, 4.732, 17.928], [8.613, 12.214, 22.457], [8.646, 1.655, 24.511], [2.204, 3.109, 24.638], [2.175, 4.717, 22.548], [8.619, 6.237, 17.893], [8.542, 7.534, 20.217], [2.174, 9.16, 20.277], [2.225, 10.709, 17.934], [8.623, 6.17, 22.474], [8.639, 7.696, 24.634], [2.169, 9.167, 24.64], [2.161, 10.765, 22.564], [4.348, 12.245, 17.91], [4.317, 1.333, 20.208], [6.452, 3.128, 20.245], [6.471, 4.69, 17.907], [4.348, 12.221, 22.475], [4.344, 1.555, 24.632], [6.47, 3.099, 24.64], [6.469, 4.683, 22.556], [4.341, 6.289, 17.768], [4.425, 7.509, 20.166], [6.472, 9.144, 20.271], [6.407, 10.606, 18.056], [4.339, 6.185, 22.445], [4.325, 7.677, 24.613], [6.474, 9.182, 24.643], [6.48, 10.665, 22.455], [8.609, 0.045, 26.792], [0.008, 1.462, 29.193], [2.2, 3.186, 29.115], [2.165, 4.687, 26.752], [8.607, 12.203, 31.334], [8.626, 1.602, 33.432], [2.162, 3.146, 33.559], [2.165, 4.734, 31.435], [8.625, 6.167, 26.785], [8.548, 7.554, 29.041], [2.179, 9.188, 29.133], [2.256, 10.674, 26.76], [8.616, 6.191, 31.291], [8.622, 7.759, 33.426], [2.157, 9.263, 33.607], [2.162, 10.765, 31.437], [4.347, 12.224, 26.779], [4.314, 1.357, 29.032], [6.442, 3.162, 29.116], [6.482, 4.654, 26.748], [4.351, 12.209, 31.268], [4.333, 1.602, 33.378], [6.477, 3.152, 33.591], [6.475, 4.689, 31.449], [4.339, 6.169, 26.783], [4.423, 7.519, 29.065], [6.471, 9.158, 29.102], [6.385, 10.582, 26.865], [4.343, 6.197, 31.334], [4.336, 7.766, 33.46], [6.482, 9.339, 33.646], [6.478, 10.653, 31.311]]}, "run_times": ["r²SCAN+rVV10 relaxation of a strained layer in VASP, 2 runs (32 atoms): 1,513 to 1,939 s each on 16 vCPUs (AMD EPYC).", "r²SCAN and HSE06 levels of a strained layer in VASP, 2 runs (32 atoms): 2,155 to 2,691 s each on 16 vCPUs (AMD EPYC, Intel Xeon).", "r²SCAN levels of a strained layer, without and with spin–orbit coupling, in VASP, 2 runs (32 atoms): 711 to 781 s each on 16 vCPUs (AMD EPYC).", "r²SCAN relaxation of the superlattice in VASP, 2 runs (128 atoms): 2,055 to 4,391 s each on 60 vCPUs (AMD EPYC)."]}